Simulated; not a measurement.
{"formula": "YCu2Ge2", "space_group": "I4/mmm", "property": "phonon-limited electrical resistivity", "method": {"name": "Harmonic phonons and their coupling to the electrons by linear response in r²SCAN, without spin–orbit coupling, and then the Boltzmann equation, whose result our own script scales to the converged plasma energy", "program": "dft", "known_error": "In our tests it gave 0.35 to 1.6 times the measured resistivities of 37 compounds, and typically 0.85 times."}, "notes": ["The mesh of phonons stands for a supercell 11 Å wide. The electrons' smearing of 0.4 eV, with which the phonons were calculated, can hide a weak charge-density wave. For the sums over the Fermi surface, the phonons and their coupling were interpolated onto a much denser mesh.", "The resistivity that is given without an axis is the inverse of the conductivity's mean over directions, the mean free path is a mean too, and the plasma energy a root mean square.", "In our tests on 20 superconductors, λ in r²SCAN was typically 1.5 times the value inferred from experiment."], "caution": "Some of these results are doubtful; see the notes after them.", "structure": {"cell": {"a": 4.033, "c": 10.257}, "sites": [["Y", "2a", 0, 0, 0], ["Cu", "4d", 0, 0.5, 0.25], ["Ge", "4e", 0, 0, 0.3805]], "relaxed_in": "r²SCAN", "starting_structure": "a calculated one from the Materials Project"}, "values": {"resistivity_300K_microohm_cm": 14, "resistivity_by_axis_300K_microohm_cm": {"a": 13, "c": 15}, "resistivity_rise_300K_percent_per_K": 0.36, "resistivity_77K_microohm_cm": 2.3, "resistivity_of_8nm_wire_along_best_of_three_axes_300K_microohm_cm": 37, "current_weighted_mean_free_path_300K_nm": 15, "drude_lifetime_300K_fs": 16, "electronic_thermal_conductivity_by_wiedemann_franz_300K_W_per_m_K": 53, "plasma_energy_eV": 4.8, "plasma_energy_by_axis_eV": {"a": 4.9, "c": 4.5}, "root_mean_square_fermi_speed_1e6_m_per_s": 0.79, "states_of_both_spins_at_fermi_level_per_eV_per_atom": 0.23, "electron_phonon_coupling_lambda": 0.27, "transport_electron_phonon_coupling": 0.27, "phonon_energy_below_which_half_of_the_transport_coupling_lies_meV": 15, "phonon_energy_below_which_half_of_the_resistivity_at_77K_lies_meV": 12}, "ground_state": {"method": "r²SCAN", "program": "dft", "energy_above_hull_meV_per_atom": 0, "magnetic_order": "none"}, "notes_on_the_results": {"notes": ["The density of states is averaged over much less than 0.1 eV, and a mean over that range differs from it.", "In μΩ cm, the resistivity is 1207 times the transport coupling, λ_tr, over the square of the plasma energy in eV, times 0.96 for how fully 300 K excites the phonons, and times 0.98 for the rest: the current favours the states that scatter least, and the bands change within kT of the Fermi level. The rise with temperature and the value at 77 K are by Ziman's formula, which at 77 K lay 10 to 80% above the full Boltzmann equation in our tests.", "The wire is a square one along c, the best of three directions at right angles, whose walls scatter every electron diffusely. Wires in other directions may differ: in our two tests on cubic metals, they gave up to 7% more in NiAl, and about twice as much in ReO₃.", "The mean free path isn't scaled to the converged plasma energy, and its convergence with the mesh for the Fermi surface wasn't checked. With an eighth of the points on the mesh for the Fermi surface, the resistivity comes out within 1%, and the wire's differs by 3%. The density of states on the mesh for the Fermi surface is 5% below the converged one, so λ is probably about as much too low. The figure that is given for the states at the Fermi level is the converged one, and not the mesh's. The phonons' own mesh wasn't refined. At q = (0.5, 0, 0.5) in the reciprocal axes of the cell that is given, where a distortion would double the primitive cell, the phonons are merely interpolated, so an instability there could be missed."]}, "run_times": {"this_property": ["r²SCAN single point, 2 runs (5 atoms): 5 s (128 k-points) and 9 s (1,125 k-points) on 4 vCPUs (AMD EPYC).", "r²SCAN relaxation (5 atoms, 512 k-points, 2 steps): 9 s on 4 vCPUs (AMD EPYC).", "r²SCAN DFPT electron–phonon coupling with its ground state, Boltzmann resistivity and Eliashberg equations (5 atoms, 432 k-points, 16-point q-mesh, 8,192-point fine k- and q-mesh): 41 min on 16 vCPUs (AMD EPYC).", "Together these used 11 vCPU-hours."]}}